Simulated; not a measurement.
{"material": "amorphous SiO₂/largely crystalline HfO₂ with an oxide layer of 75% Sc and 25% Al", "family": "dipole layers between amorphous silica and largely crystalline hafnia", "design": {"dopant": "Sc", "codopant": "Al", "share": 25}, "added_cations_1e14_per_cm2": {"Al": 1.81, "Sc": 5.44}, "method": "Learned potentials made this structure. NEP89 quenched the two films, and PET-MAD relaxed them, and then, with every mass set to 25 u, melted the middle of the stack at 5000 K, held it at 3200 K for 4.5 ps, cooled it to 1400 K in 9 ps and then to 100 K, and relaxed it. r²SCAN at 500 eV (PAW, Γ point, dipole correction) then relaxed it for up to 12 steps, towards 0.12 eV/Å. Atoms tagged 0 stayed where the potentials put them, and those tagged 2 moved as one body. The undoped stacks' and crystalline oxides' values were calculated beforehand in the DFT code, with the same PAW files. A threshold shift is the vacuum step of a blank, which is the same stack with a layer of HfO₂, less this stack's.", "check_against_measurements": "This method missed its check: for six elements, differences between mean shifts were 0.32 V off, where 0.25 was allowed and predicting no change gives 0.44. That supports a large change's direction, and not its size. The other quantities are unchecked. Measured with Al alone, in other stacks: +40 mV for each 10¹⁴/cm² (Suarez-Segovia et al., IEEE Electron Device Letters), and +0.12 V for 0.56 nm of its oxide (Zheng et al., IEEE Transactions on Electron Devices, 2022). Measured with Sc alone, in other stacks: −0.05 V for a whole film of its oxide, with fixed charge taken out (Adachi et al., ECS Transactions 11(4), 157, 2007).", "limits": "There is no silicon channel, gate metal or fixed charge, and the layer was put at the interface by hand. The potentials have no explicit long-range electrostatics. PET-MAD's energies favour large dipoles more than r²SCAN's do, so it probably exaggerates differences between layers. The slab's free faces can set its gap. The melt's height is fixed by an assumed volume for each oxide, which the added thickness mostly repeats.", "note": "This is one small glass. Its step scatters from glass to glass by 0.6 to 1.2 V, depending on the layer, so only the mean of many is a prediction. A state's shares are as the DFT code divides it among the atoms, and another division would give other shares.", "zero_of_the_shifts": "The blank only adds HfO₂ to HfO₂, which should shift nothing, yet its vacuum step lies 0.26 ± 0.05 V from that of the stack with no layer, for an unknown cause. So the zero of these shifts is unsure by about that much, and those from the blank were mostly more negative than the measured ones. This layer's mean shift is negative from the blank and positive from the stack with no layer, so the calculation doesn't show which way it moves a threshold.", "threshold_shift_of_all_cells_V": {"mean": -0.063, "standard_error": 0.067, "cells": 127, "mean_from_the_stack_with_no_layer": 0.198}, "r2SCAN": {"vacuum_step_hafnia_less_silica_eV": -2.484, "slab_gap_eV": 3.642, "highest_filled_state_shares": {"O": 0.94, "Si": 0.04, "Hf": 0.0, "Sc": 0.01, "Al": 0.0}, "lowest_empty_state_shares": {"O": 0.4, "Si": 0.0, "Hf": 0.6, "Sc": 0.0, "Al": 0.0}, "threshold_shift_V": 0.659, "largest_force_left_eV_per_angstrom": 0.299, "dopants": {"Al": {"effective_coordination_number": 3.9, "oxygen_bond_angstrom": 1.752, "share_of_its_oxygens_on_Si": 0.62, "share_of_its_oxygens_on_Hf": 0.25}, "Sc": {"effective_coordination_number": 4.66, "oxygen_bond_angstrom": 2.076, "share_of_its_oxygens_on_Si": 0.39, "share_of_its_oxygens_on_Hf": 0.57}}, "Si_O_Si_bridges": 42, "oxygens_on_one_Si": 12, "O_O_bonds": 0}, "structure_from_the_learned_potentials": {"cell_angstrom": [10.5, 10.5, 29.0], "elements": "O Si O O O O O O Si Si O O O Si O O O Si O O Si O O O Si Si O Si Si Si Si O O O O O O Si Si O Si O Si O O O O O Si Si O O O Si O O O Si O O Si O Si O O Si Si O O O O O Hf O O O Hf O O O O O O O O O Hf O Hf O O O O O O O Hf O O O O O Hf O Hf O O O Hf O Hf Hf Hf O O O Hf O Hf Hf O O O Hf Hf O Hf O Hf O O Hf O O O Hf O Hf Hf Hf O Hf O O O Sc O Sc Sc O O O O Sc Sc Sc O O Al O O Al O O", "tags": "11000011000111110101000110110001100010001001010111000100100101010110100021211122221122221212212211122111121222221212111121122122212211111212211111111111111111111111", "positions_angstrom": [[6.231, 5.569, 14.926], [0.828, 1.081, 9.607], [7.84, 9.416, 5.953], [8.157, 5.403, 7.742], [1.144, 0.239, 6.2], [3.814, 4.537, 5.94], [6.802, 8.767, 10.557], [6.71, 0.951, 10.004], [5.002, 1.686, 6.475], [2.759, 5.348, 6.903], [5.724, 2.92, 5.729], [4.455, 7.739, 18.092], [4.605, 10.116, 10.538], [4.558, 0.019, 12.146], [5.794, 4.435, 12.54], [5.786, 9.586, 12.815], [7.448, 3.324, 9.25], [6.609, 5.588, 13.308], [1.737, 1.59, 8.322], [3.095, 10.27, 12.887], [8.158, 5.497, 6.114], [0.932, 2.723, 6.001], [3.029, 6.828, 6.321], [9.127, 4.895, 10.247], [9.869, 8.043, 11.958], [9.995, 9.21, 9.005], [9.804, 8.476, 10.407], [9.36, 5.061, 11.855], [6.322, 9.556, 6.519], [4.019, 7.942, 6.937], [8.679, 4.283, 8.792], [5.313, 5.684, 10.272], [10.204, 6.435, 12.041], [1.177, 5.092, 6.802], [6.14, 9.698, 8.137], [0.122, 8.522, 5.957], [1.964, 2.98, 13.022], [4.744, 5.787, 8.799], [5.435, 4.437, 6.184], [9.903, 0.354, 9.055], [6.808, 8.476, 12.171], [5.652, 0.36, 5.858], [0.051, 3.935, 6.579], [6.2, 7.073, 12.768], [9.838, 3.474, 7.974], [5.051, 3.142, 10.313], [8.956, 8.503, 7.993], [1.532, 0.012, 10.574], [0.612, 2.49, 12.23], [6.155, 2.361, 9.401], [4.578, 7.365, 8.373], [5.369, 8.294, 6.105], [9.338, 4.465, 5.626], [5.118, 0.028, 16.252], [8.583, 6.984, 5.714], [2.973, 9.179, 6.846], [0.562, 2.372, 10.596], [1.333, 9.26, 6.803], [5.412, 1.902, 8.02], [10.129, 3.78, 12.508], [9.041, 8.372, 6.371], [4.989, 1.258, 15.294], [1.845, 1.586, 6.702], [4.002, 9.303, 16.15], [5.596, 4.886, 7.746], [4.81, 4.457, 11.256], [6.047, 9.976, 9.747], [3.397, 1.702, 6.292], [0.577, 8.744, 12.722], [3.217, 5.222, 8.485], [0.969, 8.95, 8.36], [6.674, 5.241, 5.485], [6.622, 7.696, 23.089], [1.567, 9.347, 19.641], [0.079, 5.958, 23.462], [1.591, 5.996, 19.584], [8.161, 9.48, 18.012], [9.603, 2.344, 19.779], [2.52, 9.454, 23.509], [5.325, 9.445, 23.458], [2.839, 4.198, 21.685], [0.12, 4.209, 21.499], [4.232, 9.585, 19.854], [6.883, 2.515, 19.725], [2.521, 5.948, 23.503], [8.095, 0.699, 21.698], [6.621, 0.697, 23.085], [7.767, 9.45, 23.515], [0.655, 4.19, 19.5], [0.126, 0.7, 21.502], [9.624, 7.897, 17.809], [0.071, 2.461, 23.453], [2.845, 0.699, 21.694], [7.276, 0.868, 17.96], [5.376, 7.69, 21.5], [8.098, 7.703, 21.704], [3.084, 9.38, 18.192], [7.307, 4.147, 17.754], [6.47, 9.596, 16.357], [5.368, 4.195, 21.492], [2.515, 2.453, 23.504], [4.539, 0.642, 17.749], [5.77, 0.821, 19.447], [9.464, 9.463, 19.84], [2.964, 2.413, 17.752], [0.128, 7.715, 21.509], [4.051, 6.217, 16.216], [8.092, 4.205, 21.692], [3.959, 5.948, 21.976], [7.762, 2.45, 23.504], [9.21, 5.953, 21.988], [1.371, 4.202, 23.082], [3.102, 5.982, 18.054], [5.374, 0.692, 21.497], [1.891, 0.509, 17.804], [5.324, 5.941, 23.454], [5.841, 7.571, 19.501], [1.938, 4.298, 17.67], [0.376, 7.708, 19.406], [8.428, 5.904, 18.031], [5.32, 2.448, 23.451], [0.367, 9.401, 15.658], [9.739, 0.458, 17.786], [1.377, 7.703, 23.092], [1.372, 0.702, 23.087], [4.283, 5.792, 19.72], [3.961, 9.449, 21.981], [7.767, 5.946, 23.513], [9.205, 2.454, 21.979], [9.447, 5.936, 16.236], [0.077, 9.461, 23.473], [3.956, 2.449, 21.974], [4.312, 2.436, 19.677], [6.852, 5.856, 19.599], [6.794, 9.387, 19.49], [8.538, 2.471, 18.015], [1.846, 7.639, 17.649], [6.617, 4.198, 23.08], [0.451, 0.596, 19.412], [9.214, 9.454, 21.993], [2.846, 7.701, 21.697], [5.764, 4.101, 19.291], [1.627, 2.413, 19.361], [9.504, 6.082, 19.813], [4.774, 1.562, 12.521], [2.451, 4.844, 13.514], [9.691, 2.501, 16.236], [0.394, 7.498, 15.959], [3.594, 1.961, 14.021], [8.388, 8.411, 12.599], [4.576, 3.986, 17.468], [2.148, 2.124, 15.928], [9.838, 4.261, 18.061], [5.444, 7.725, 16.234], [0.185, 4.337, 16.115], [0.501, 0.806, 16.056], [3.886, 3.924, 14.583], [0.396, 1.046, 12.944], [4.862, 4.719, 15.76], [1.267, 5.695, 15.019], [3.363, 4.888, 11.781], [1.415, 10.199, 12.286], [8.131, 5.272, 12.896], [7.053, 7.483, 17.64]]}, "structure_after_r2SCAN": {"cell_angstrom": [10.5, 10.5, 29.0], "elements": "O Si O O O O O O Si Si O O O Si O O O Si O O Si O O O Si Si O Si Si Si Si O O O O O O Si Si O Si O Si O O O O O Si Si O O O Si O O O Si O O Si O Si O O Si Si O O O O O Hf O O O Hf O O O O O O O O O Hf O Hf O O O O O O O Hf O O O O O Hf O Hf O O O Hf O Hf Hf Hf O O O Hf O Hf Hf O O O Hf Hf O Hf O Hf O O Hf O O O Hf O Hf Hf Hf O Hf O O O Sc O Sc Sc O O O O Sc Sc Sc O O Al O O Al O O", "tags": "11000011000111110101000110110001100010001001010111000100100101010110100021211122221122221212212211122111121222221212111121122122212211111212211111111111111111111111", "positions_angstrom": [[6.39, 5.487, 14.765], [0.822, 1.084, 9.578], [7.84, 9.416, 5.953], [8.157, 5.403, 7.742], [1.144, 0.239, 6.2], [3.814, 4.537, 5.94], [6.978, 8.776, 10.516], [6.699, 0.941, 10.008], [5.002, 1.686, 6.475], [2.759, 5.348, 6.903], [5.724, 2.92, 5.729], [4.562, 7.399, 17.409], [4.659, 9.898, 10.446], [4.643, -0.102, 12.006], [6.025, 4.405, 12.364], [5.892, 9.542, 12.739], [7.448, 3.324, 9.25], [6.776, 5.554, 13.174], [1.737, 1.59, 8.322], [3.203, 10.142, 12.783], [8.158, 5.497, 6.114], [0.932, 2.723, 6.001], [3.029, 6.828, 6.321], [9.204, 4.835, 10.242], [9.973, 7.994, 11.904], [9.995, 9.21, 9.005], [9.831, 8.446, 10.381], [9.491, 5.013, 11.814], [6.322, 9.556, 6.519], [4.019, 7.942, 6.937], [8.679, 4.283, 8.792], [5.408, 5.726, 10.234], [10.315, 6.392, 11.97], [1.177, 5.092, 6.802], [6.14, 9.698, 8.137], [0.122, 8.522, 5.957], [2.099, 3.006, 12.823], [4.744, 5.787, 8.799], [5.435, 4.437, 6.184], [9.903, 0.354, 9.055], [6.957, 8.475, 12.117], [5.652, 0.36, 5.858], [0.051, 3.935, 6.579], [6.354, 7.065, 12.739], [9.838, 3.474, 7.974], [5.035, 3.175, 10.236], [8.956, 8.503, 7.993], [1.582, 0.044, 10.528], [0.727, 2.46, 12.199], [6.154, 2.353, 9.386], [4.578, 7.365, 8.373], [5.369, 8.294, 6.105], [9.338, 4.465, 5.626], [5.27, -0.251, 15.704], [8.583, 6.984, 5.714], [2.973, 9.179, 6.846], [0.505, 2.345, 10.596], [1.333, 9.26, 6.803], [5.412, 1.902, 8.02], [10.195, 3.723, 12.598], [9.041, 8.372, 6.371], [5.169, 1.065, 14.885], [1.845, 1.586, 6.702], [4.14, 9.045, 15.532], [5.596, 4.886, 7.746], [4.917, 4.484, 11.186], [6.122, 9.937, 9.719], [3.397, 1.702, 6.292], [0.73, 8.661, 12.6], [3.217, 5.222, 8.485], [0.969, 8.95, 8.36], [6.674, 5.241, 5.485], [6.767, 7.397, 22.463], [1.692, 9.051, 19.057], [0.224, 5.659, 22.837], [1.689, 5.733, 18.965], [8.268, 9.229, 17.369], [9.711, 2.164, 19.12], [2.665, 9.155, 22.884], [5.47, 9.146, 22.833], [2.984, 3.9, 21.06], [0.264, 3.911, 20.874], [4.378, 9.152, 19.241], [7.012, 2.243, 19.123], [2.666, 5.649, 22.878], [8.24, 0.401, 21.072], [6.766, 0.398, 22.46], [7.912, 9.151, 22.89], [0.695, 3.927, 18.791], [0.271, 0.402, 20.877], [9.722, 7.587, 17.238], [0.216, 2.162, 22.828], [2.99, 0.4, 21.069], [7.377, 0.611, 17.318], [5.521, 7.392, 20.875], [8.242, 7.405, 21.079], [3.188, 9.073, 17.585], [7.406, 3.881, 17.157], [6.61, 9.296, 15.772], [5.513, 3.897, 20.867], [2.66, 2.154, 22.879], [4.679, 0.263, 17.221], [5.943, 0.555, 18.842], [9.592, 9.182, 19.22], [3.06, 2.096, 17.291], [0.272, 7.416, 20.884], [3.964, 5.935, 15.493], [8.236, 3.906, 21.067], [4.104, 5.649, 21.35], [7.907, 2.151, 22.878], [9.354, 5.655, 21.363], [1.516, 3.903, 22.457], [3.178, 5.688, 17.483], [5.519, 0.393, 20.872], [2.037, 0.219, 17.283], [5.469, 5.642, 22.829], [5.915, 7.356, 18.859], [2.172, 3.947, 17.258], [0.505, 7.429, 18.804], [8.483, 5.65, 17.438], [5.465, 2.15, 22.826], [0.34, 9.211, 15.204], [9.837, 0.268, 17.19], [1.522, 7.405, 22.467], [1.517, 0.404, 22.462], [4.394, 5.566, 19.16], [4.106, 9.15, 21.356], [7.912, 5.648, 22.888], [9.35, 2.155, 21.354], [9.201, 5.835, 15.506], [0.222, 9.163, 22.848], [4.1, 2.151, 21.349], [4.434, 2.125, 19.078], [6.968, 5.621, 18.999], [6.935, 9.15, 18.876], [8.648, 2.202, 17.347], [1.93, 7.389, 17.045], [6.762, 3.899, 22.455], [0.571, 0.308, 18.79], [9.358, 9.155, 21.368], [2.991, 7.402, 21.072], [5.917, 3.87, 18.745], [1.7, 2.104, 18.838], [9.64, 5.717, 19.191], [4.819, 1.457, 12.21], [2.748, 4.806, 13.544], [9.634, 2.228, 15.511], [0.376, 7.316, 15.468], [3.655, 1.775, 13.762], [8.524, 8.386, 12.6], [4.721, 3.871, 17.029], [2.312, 1.79, 15.442], [9.976, 4.069, 17.226], [5.529, 7.453, 15.594], [-0.316, 4.226, 15.062], [0.533, 0.651, 15.352], [4.179, 3.624, 14.263], [0.575, 1.002, 12.968], [5.046, 4.511, 15.408], [1.198, 5.493, 14.68], [3.534, 4.992, 11.789], [1.545, 10.12, 12.193], [8.315, 5.235, 12.898], [7.153, 7.263, 17.08]]}, "run_times": ["melt and quench of 2 cells with the learned potential PET-MAD, 64 runs (164 atoms): 2,057 to 5,938 s each on 4 vCPUs (AMD EPYC, Intel Xeon).", "r²SCAN relaxation, 128 runs (164 atoms): 103 to 852 s each on 16 vCPUs (AMD EPYC, Intel Xeon).", "HSE06 single point, 4 runs (164 atoms): 403 to 654 s each on 16 vCPUs (AMD EPYC)."]}